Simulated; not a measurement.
{"formula": "C21H14BrClN2", "space_group": "P-1", "property": "electric field gradients and quadrupole couplings", "method": {"name": "r²SCAN+rVV10", "program": "dft", "known_error": "In our tests on 74 crystals, 83 quadrupole couplings of various elements lay typically 10% from the measured ones, and within 25% four times in five, though small ones can be far off."}, "notes": ["The gradients are for atoms at rest. Vzz is the tensor's principal value of largest size. A coupling is the size of eQVzz/h, for the isotope's tabulated quadrupole moment Q (Stone, IAEA, INDC(NDS)-0833, 2021). A site's number counts its element's sites in the structure's order.", "Our tests had no ²H, and no ¹⁴N in a molecule. Where water or a CH₃, NH₃ or NH₄ group turns, a measured coupling is an average, and can be far smaller.", "The remaining notes are on the crystal's structure and ground state.", "In a crystal of molecules, the gap in r²SCAN+rVV10 was typically 35 to 45% narrower than by G₀W₀ in our tests."], "caution": "Some of these results are doubtful; see the notes after them.", "structure": {"cell": {"a": 5.809, "b": 8.802, "c": 16.182, "alpha": 85.43, "beta": 85.9, "gamma": 87.03}, "sites": [["C", "2i", 0.0049, 0.2645, 0.3325], ["C", "2i", 0.026, 0.6347, 0.2248], ["C", "2i", 0.0442, 0.0752, 0.851], ["C", "2i", 0.0648, 0.6368, 0.7327], ["C", "2i", 0.1664, 0.8447, 0.1353], ["C", "2i", 0.1757, 0.3395, 0.3689], ["C", "2i", 0.1865, 0.2877, 0.762], ["C", "2i", 0.19, 0.6022, 0.8778], ["C", "2i", 0.2029, 0.6991, 0.1734], ["C", "2i", 0.2205, 0.142, 0.8], ["C", "2i", 0.2253, 0.6608, 0.7952], ["C", "2i", 0.2276, 0.1691, 0.4968], ["C", "2i", 0.3092, 0.2844, 0.4392], ["C", "2i", 0.3352, 0.6365, 0.9375], ["C", "2i", 0.3536, 0.1161, 0.5635], ["C", "2i", 0.352, 0.7053, 0.4825], ["C", "2i", 0.413, 0.7529, 0.7735], ["C", "2i", 0.4392, 0.2132, 0.1676], ["C", "2i", 0.4362, 0.8213, 0.4272], ["C", "2i", 0.4813, 0.2709, 0.0858], ["C", "2i", 0.4795, 0.6538, 0.5493], ["H", "2i", 0.0509, 0.8496, 0.6519], ["H", "2i", 0.0446, 0.5322, 0.8965], ["H", "2i", 0.0719, 0.9614, 0.8807], ["H", "2i", 0.0626, 0.1214, 0.4896], ["H", "2i", 0.1906, 0.6555, 0.4728], ["H", "2i", 0.3028, 0.8957, 0.0947], ["H", "2i", 0.3031, 0.5937, 1.0017], ["H", "2i", 0.322, 0.3402, 0.7215], ["H", "2i", 0.2911, 0.0265, 0.6079], ["H", "2i", 0.2942, 0.1422, 0.1853], ["H", "2i", 0.3671, 0.636, 0.1644], ["H", "2i", 0.3851, 0.0808, 0.7896], ["H", "2i", 0.4154, 0.564, 0.5932], ["H", "2i", 0.4448, 0.7981, 0.7097], ["N", "2i", 0.0638, 0.4891, 0.2677], ["N", "2i", 0.2101, 0.4768, 0.3294], ["Br", "2i", 0.2896, 0.2184, 0.0029], ["Cl", "2i", 0.2735, 0.8916, 0.3454]], "relaxed_in": "r²SCAN+rVV10", "starting_structure": "a measured one from the Crystallography Open Database"}, "values": {"sites": {"C1": {"Vzz_1e21_V_per_m2": 1.22, "asymmetry": 0.15}, "C2": {"Vzz_1e21_V_per_m2": -2.94, "asymmetry": 0.36}, "C3": {"Vzz_1e21_V_per_m2": 3.07, "asymmetry": 0.08}, "C4": {"Vzz_1e21_V_per_m2": -2.24, "asymmetry": 0.33}, "C5": {"Vzz_1e21_V_per_m2": 3.13, "asymmetry": 0.05}, "C6": {"Vzz_1e21_V_per_m2": 1.56, "asymmetry": 0.89}, "C7": {"Vzz_1e21_V_per_m2": 2.8, "asymmetry": 0.22}, "C8": {"Vzz_1e21_V_per_m2": 2.8, "asymmetry": 0.05}, "C9": {"Vzz_1e21_V_per_m2": 2.73, "asymmetry": 0.2}, "C10": {"Vzz_1e21_V_per_m2": 3.19, "asymmetry": 0.04}, "C11": {"Vzz_1e21_V_per_m2": 2.22, "asymmetry": 0.62}, "C12": {"Vzz_1e21_V_per_m2": 2.68, "asymmetry": 0.11}, "C13": {"Vzz_1e21_V_per_m2": 2.4, "asymmetry": 0.44}, "C14": {"Vzz_1e21_V_per_m2": 2.53, "asymmetry": 0.21}, "C15": {"Vzz_1e21_V_per_m2": 2.35, "asymmetry": 0.27}, "C16": {"Vzz_1e21_V_per_m2": 2.6, "asymmetry": 0.26}, "C17": {"Vzz_1e21_V_per_m2": 2.85, "asymmetry": 0.06}, "C18": {"Vzz_1e21_V_per_m2": 2.57, "asymmetry": 0.23}, "C19": {"Vzz_1e21_V_per_m2": -3.55, "asymmetry": 0.75}, "C20": {"Vzz_1e21_V_per_m2": -3.44, "asymmetry": 0.6}, "C21": {"Vzz_1e21_V_per_m2": 2.94, "asymmetry": 0.04}, "H1": {"Vzz_1e21_V_per_m2": 3.06, "asymmetry": 0.07, "isotope": "2H", "quadrupole_coupling_size_MHz": 0.212, "highest_NQR_line_MHz": 0.163}, "H2": {"Vzz_1e21_V_per_m2": 2.88, "asymmetry": 0.07, "isotope": "2H", "quadrupole_coupling_size_MHz": 0.199, "highest_NQR_line_MHz": 0.153}, "H3": {"Vzz_1e21_V_per_m2": 2.84, "asymmetry": 0.05, "isotope": "2H", "quadrupole_coupling_size_MHz": 0.196, "highest_NQR_line_MHz": 0.15}, "H4": {"Vzz_1e21_V_per_m2": 2.89, "asymmetry": 0.07, "isotope": "2H", "quadrupole_coupling_size_MHz": 0.2, "highest_NQR_line_MHz": 0.153}, "H5": {"Vzz_1e21_V_per_m2": 2.88, "asymmetry": 0.07, "isotope": "2H", "quadrupole_coupling_size_MHz": 0.199, "highest_NQR_line_MHz": 0.153}, "H6": {"Vzz_1e21_V_per_m2": 2.84, "asymmetry": 0.05, "isotope": "2H", "quadrupole_coupling_size_MHz": 0.196, "highest_NQR_line_MHz": 0.15}, "H7": {"Vzz_1e21_V_per_m2": 2.89, "asymmetry": 0.07, "isotope": "2H", "quadrupole_coupling_size_MHz": 0.2, "highest_NQR_line_MHz": 0.153}, "H8": {"Vzz_1e21_V_per_m2": 2.82, "asymmetry": 0.07, "isotope": "2H", "quadrupole_coupling_size_MHz": 0.195, "highest_NQR_line_MHz": 0.149}, "H9": {"Vzz_1e21_V_per_m2": 2.95, "asymmetry": 0.08, "isotope": "2H", "quadrupole_coupling_size_MHz": 0.204, "highest_NQR_line_MHz": 0.157}, "H10": {"Vzz_1e21_V_per_m2": 2.87, "asymmetry": 0.07, "isotope": "2H", "quadrupole_coupling_size_MHz": 0.198, "highest_NQR_line_MHz": 0.152}, "H11": {"Vzz_1e21_V_per_m2": 2.84, "asymmetry": 0.06, "isotope": "2H", "quadrupole_coupling_size_MHz": 0.196, "highest_NQR_line_MHz": 0.15}, "H12": {"Vzz_1e21_V_per_m2": 2.88, "asymmetry": 0.05, "isotope": "2H", "quadrupole_coupling_size_MHz": 0.199, "highest_NQR_line_MHz": 0.152}, "H13": {"Vzz_1e21_V_per_m2": 2.89, "asymmetry": 0.05, "isotope": "2H", "quadrupole_coupling_size_MHz": 0.2, "highest_NQR_line_MHz": 0.152}, "H14": {"Vzz_1e21_V_per_m2": 2.86, "asymmetry": 0.06, "isotope": "2H", "quadrupole_coupling_size_MHz": 0.197, "highest_NQR_line_MHz": 0.151}, "N1": {"Vzz_1e21_V_per_m2": -7.28, "asymmetry": 0.39, "isotope": "14N", "quadrupole_coupling_size_MHz": 3.6, "highest_NQR_line_MHz": 3.05}, "N2": {"Vzz_1e21_V_per_m2": -8.71, "asymmetry": 0.87, "isotope": "14N", "quadrupole_coupling_size_MHz": 4.3, "highest_NQR_line_MHz": 4.16}, "Br": {"Vzz_1e21_V_per_m2": 73.8, "asymmetry": 0.1, "isotope": "79Br", "quadrupole_coupling_size_MHz": 551, "highest_NQR_line_MHz": 276}, "Cl": {"Vzz_1e21_V_per_m2": 34.6, "asymmetry": 0.12, "Vzz_axis": "towards a neighbouring C", "isotope": "35Cl", "quadrupole_coupling_size_MHz": 68.3, "highest_NQR_line_MHz": 34.2}}}, "ground_state": {"method": "r²SCAN+rVV10", "program": "dft", "energy_above_hull_meV_per_atom": 283, "magnetic_order": "none"}, "notes_on_the_results": {"notes": ["By Löwdin's projections, Cl's p orbital along the axis of Vzz holds 1.28 electrons, and the two across it 1.94 each on average. These counts move charge from anions to cations, so they compare only between sites with like neighbours, and to about 0.03 electron. In our tests such counts followed large changes of a gradient, but not always those of about 10%.", "Where the asymmetry is near 1, Vzz's sign and axis say little.", "The remaining notes are on the crystal's structure and ground state.", "Its volume ends 7% smaller than in the measured structure from which it began. The calculation leaves out thermal and zero-point expansion."]}, "run_times": {"this_property": ["r²SCAN+rVV10 single point with electric field gradients (78 atoms, 56 k-points): 26 s on 16 vCPUs (AMD EPYC).", "r²SCAN+rVV10 single point (78 atoms, 56 k-points): 46 s on 16 vCPUs (AMD EPYC).", "Together these used 19 vCPU-minutes."]}}